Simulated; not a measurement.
{"formula": "Ni2P", "space_group": "P-62m", "property": "relaxed structure and ground state", "method": {"name": "PBE+U (U = 6.2 eV on Ni)", "program": "dft", "in_general": "The crystal is relaxed with density functional theory in a plane-wave PAW code, using PBE+U, with spin. That is PBE, a GGA functional, with Dudarev's U of 2.4 eV on V, 2.8 eV on Cr, 3.9 eV on Mn, 3.5 eV on Fe, 3.32 eV on Co, 6.2 eV on Ni, 4.38 eV on Mo and 6.2 eV on W. DFT starts from a learned potential's guess (PET-MAD or PET-OMat) where that lies near the starting structure, and from the starting structure too where the guess goes far. A few collinear magnetic orders are tried wherever a moment survives, and the relaxation keeps the starting symmetry unless such an order, or an order of the orbitals, lowers it. All this is at 0 K, for perfectly ordered crystals, without zero-point energy, spin–orbit coupling or long-range dispersion forces. Each U acts on the metal's d orbitals, made orthogonal to its neighbours' orbitals. The values are those that Wang et al. use (2021, Sci. Rep. 11, 15496), but we refitted V's, Cr's and Fe's to measured enthalpies, since theirs act on other orbitals and are too strong on these. With a U the d electrons can settle in several states. So where a magnetic ion's electrons have a choice of orbitals, or a magnet has little or no gap, the DFT code searches for the lowest state within the cell. Where its orbitals have less symmetry than the crystal, the atoms are free to follow.", "caveats": ["The U was chosen for oxides and halides, and favours moments. In our tests of r²SCAN+U the alloy FeAl, which has no magnetic order, got 2.7 μB on Fe."]}, "notes": ["The U was chosen for oxides and halides, and favours moments. In our tests of r²SCAN+U the alloy FeAl, which has no magnetic order, got 2.7 μB on Fe."], "caution": "Some of these results are doubtful; see the notes after them.", "values": {"volume_Å3_per_atom": 12.12, "density_g_per_cm3": 6.77, "band_gap_eV": 0.0, "magnetic_order": "ferrimagnetic", "net_spin_moment_μB_per_formula_unit": 0.37, "largest_atomic_spin_moment_μB": 0.85}, "structure": {"cell": {"a": 5.938, "c": 3.572}, "sites": [["Ni", "3f", 0.4063, 0, 0], ["Ni", "3g", 0.7497, 0, 0.5], ["P", "1a", 0, 0, 0], ["P", "2d", "1/3", "2/3", 0.5]], "relaxed_in": "PBE+U (U = 6.2 eV on Ni)", "starting_structure": "a measured one from the Crystallography Open Database", "before_relaxation": {"space_group": "P-62m", "cell": {"a": 5.859, "c": 3.382}, "sites": [["Ni", "3f", 0.4043, 0, 0], ["Ni", "3g", 0.7425, 0, 0.5], ["P", "1a", 0, 0, 0], ["P", "2d", "1/3", "2/3", 0.5]]}}, "measured": ["Measured at an unlisted temperature: a = 5.859 Å and c = 3.382 Å (Arkiv foer Kemi 23, 335, 1965; COD 1537576). The relaxed volume is 8.5% larger. In the measured cell, the relaxed fractional coordinates put every atom within 0.05 Å of its measured place."], "notes_on_the_results": {"notes": ["Relaxed Ni₂P: space group P-62m, 9 atoms in the primitive cell, 12.12 Å³ per atom, 6.77 g/cm³", "Neighbours: Ni1 has 5 P (1 at 2.41 and 4 at 2.54 Å) and 6 Ni (2 at 2.71 and 4 at 2.76 Å). Ni2 has 4 P (2 at 2.27 and 2 at 2.32 Å) and 8 Ni (2 at 2.57, 2 at 2.71 and 4 at 2.76 Å) [NiP₄ tetrahedron, angles 98 to 115°]. P1 has 9 Ni (6 at 2.32 and 3 at 2.41 Å) [PNi₉ tricapped trigonal prism]. P2 has 9 Ni (3 at 2.27 and 6 at 2.54 Å) [PNi₉ tricapped trigonal prism].", "Formation energy: not given, since in PBE+U it is measured from an energy of Ni fitted to oxides and halides, which may not hold here. In our tests in r²SCAN+U such fitted energies put FeS₂, MoS₂, VN, WC and NiAl 0.3 to 0.6 eV per atom above their measured enthalpies.", "Energy above competing phases: not given, for the same reason.", "Magnetism: ferrimagnetic, with a net moment of 0.37 μB per formula unit (μ₀M = 0.117 T). The moments within atomic spheres, whose radii are about 0.4 of each atom's shortest bond and so grow with it, are Ni1 0.85, Ni2 −0.39, P2 −0.10 μB. A first search missed these moments, which only some starts reach. DFT often gives such a metal moments that the real one lacks, so these may not be real.", "This is the lowest state found from 15 collinear starts. On one structure close to the final one, rougher runs with fewer k-points give the states these energies in meV per magnetic atom, by the share of pairs that are opposed: this order (all of Ni1–Ni2 at 2.71 Å, none of Ni1–Ni1 at 3.12 Å and none at 3.57 Å), 0; 1/3 of Ni1–Ni2 at 2.71 Å, 2/3 of Ni1–Ni1 at 3.12 Å and none at 3.57 Å, +28; 2/3 of Ni1–Ni1 at 3.12 Å and none at 3.57 Å (0.9 μB on only half of the Ni), +45. With each relaxed and with the full k-points, this state lies 58 meV per magnetic atom below the state without moments. The list leaves out further states, from +83 up. The atoms that count as magnetic here are half of the Ni.", "Occupations of the d shells' natural orbitals, out of 1 for each spin, with U = 6.2 eV on Ni: Ni1, majority 0.99, 0.98, 0.97, 0.96, 0.94 and minority 0.99, 0.97, 0.96, 0.90, 0.16; Ni2, majority 0.96 × 2, 0.93 × 2, 0.90 and minority 0.96, 0.95, 0.92, 0.88, 0.61.", "These electrons may settle in several states, and this is the lowest that a search found in this cell.", "Band gap (PBE+U): none, so it is a metal. The density of states at the Fermi level, averaged over about 0.1 eV, is 0.29 per eV per atom. Its spin polarisation is 27%, in favour of the majority spin."], "on_the_method": {"caveats": ["Formation energy: not given, since in PBE+U it is measured from an energy of Ni fitted to oxides and halides, which may not hold here. In our tests in r²SCAN+U such fitted energies put FeS₂, MoS₂, VN, WC and NiAl 0.3 to 0.6 eV per atom above their measured enthalpies."]}}, "run_times": {"this_calculation": ["PBE+U single point, 24 runs: from 6 s (9 atoms, 396 k-points, light settings) to 1.7 min (18 atoms, 6×6×6 k-mesh, spin-polarised, light settings) on 4 vCPUs (AMD EPYC), summing to 9.9 min.", "PBE+U single point (18 atoms, 576 k-points, spin-polarised): 2.6 min on 16 vCPUs (AMD EPYC).", "PBE+U relaxation (9 atoms, 539 k-points, 6 steps): 12 s on 4 vCPUs (AMD EPYC).", "PBE+U relaxation, 7 runs: from 8 s (9 atoms, 539 k-points, spin-polarised, 2 steps) to 7.2 min (18 atoms, 240 k-points, spin-polarised, 12 steps) on 16 vCPUs, summing to 9.3 min.", "PBE+U search for the lowest filling of the orbitals, 3 runs (9 atoms, spin-polarised, light settings): from 4 s to 37 s (both of those: 36 k-points) on 4 vCPUs (AMD EPYC), summing to 75 s.", "PBE+U single point, 2 runs (spin-polarised, light settings): 41 s (9 atoms, 360 k-points) and 84 s (18 atoms, 180 k-points) on 4 vCPUs (AMD EPYC).", "PBE+U single point (9 atoms, 360 k-points, spin-polarised, light settings): 22 s on 16 vCPUs (AMD EPYC).", "PBE+U single point with band energies (9 atoms, 1,134 k-points, bands at 180 k-points, spin-polarised): 20 s on 16 vCPUs (AMD EPYC).", "Together these used 4.3 vCPU-hours."]}}